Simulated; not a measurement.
{"formula": "BaScF5", "space_group": "C2/c", "property": "band gap under pressure", "method": {"name": "r²SCAN, from cells of slightly less and more volume with the shape and atoms relaxed, at 0 K", "program": "dft", "known_error": "In our tests of r²SCAN on nine mostly stiff crystals without moments, the gap's dE/d ln V was on average 1.0 eV from the measured one and its dE/dP 7 meV per GPa, though a soft crystal's error per GPa can be many times that."}, "notes": ["The remaining notes are on the crystal's structure and ground state.", "The gap of a halide in r²SCAN is typically 25 to 35% too narrow, by our tests."], "caution": "Some of these results are doubtful; see the notes after them.", "values": {"gap_slope_with_pressure_meV_per_GPa": 41.5, "gap_slope_with_log_volume_eV": -3.57, "least_direct_gap_slope_with_log_volume_eV": -2.26, "hydrostatic_bulk_modulus_GPa": 85.9}, "structure": {"cell": {"a": 4.478, "b": 15.321, "c": 5.557, "beta": 91.59}, "sites": [["Ba", "4e", 0, 0.1666, 0.25], ["Sc", "4e", 0, 0.4272, 0.25], ["F", "4e", 0, 0.8793, 0.25], ["F", "8f", 0.0099, 0.3236, 0.0133], ["F", "8f", 0.2283, 0.4751, 0.5822]], "relaxed_in": "r²SCAN", "starting_structure": "a guess, made by putting other elements into another crystal's structure, and relaxing or resizing it with learned potentials"}, "ground_state": {"method": "r²SCAN", "program": "dft", "energy_above_hull_meV_per_atom": 32, "band_gap_eV": 6.57, "magnetic_order": "none"}, "notes_on_the_results": {"notes": ["With 2% less and more volume (steps of 0.02 in ln V), and the shape and atoms relaxed, the pressure changes by +1.81 and −1.63 GPa, which is a bulk modulus of 85.9 GPa. Each 1% of volume changes a by 0.35%, b by 0.36% and c by 0.29%, and the angles too.", "The r²SCAN gap changes by +68 meV when squeezed and by −74 meV when stretched, so dE/d ln V is −3.57 eV and dE/dP is 41.5 meV per GPa.", "The least direct gap changes by +45 meV when squeezed and by −46 meV when stretched, so its dE/d ln V is −2.26 eV and its dE/dP is 26.3 meV per GPa.", "A small strain leads to a lower energy, so the structure may be unstable, and these results are for it with its symmetry kept."]}, "run_times": {"this_property": ["r²SCAN relaxation in a fixed cell, 7 runs (14 atoms, 216 k-points): from 13 s (2 steps) to 25 s (5 steps) on 16 vCPUs (AMD EPYC), summing to 2.1 min.", "r²SCAN single point with band energies, 3 runs (14 atoms, 48 k-points): from 15 s (bands at 65 k-points) to 22 s (bands at 66 k-points) on 4 vCPUs (AMD EPYC), summing to 57 s.", "Together these used 38 vCPU-minutes."]}}